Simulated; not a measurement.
{"material": "amorphous Zr₀.₉Al₀.₁O₁.₆₇N₀.₁₉ on GaN", "family": "amorphous insulators on GaN and silicon carbide", "design": {"channel": "GaN", "host": "Zr", "guest": "Al", "share": 0.1, "nitrogen": 0.1}, "what": "one periodic stack of amorphous Zr₀.₉Al₀.₁O₁.₆₇N₀.₁₉ and GaN(0001), with two interfaces", "formula": "Al4Ga120Zr34H18N128O71", "method": "Quenched from the melt with the learned potential PET-MAD, and partly relaxed in r²SCAN with the channel's inner planes held. The barriers use this stack's line-up, HSE06 edges for the channel, and dielectric-dependent PBE0 edges for the vibrating glass. The channel is two mirrored halves, whose backs are capped with hydrogen and face each other across a gap.", "check_against_measurements": {"summary": "Barriers for holes were compared with 18 photoemission values from three groups, mostly of simple oxides on GaN. A change of insulator within one group's values was 0.63 eV off, against 1.03 eV for predicting no change, but among the metal oxides alone it was hardly better than predicting no change. Barriers for electrons failed the same check (1.6 eV off, no better than no change), and oxynitrides, the interface's own dipole and the other properties are unchecked.", "properties": {"barrier for holes": {"bar": "missed, with an error in a change of 0.63 eV, where 0.5 was allowed and predicting no change gives 1.03", "least_change_taken_as_resolved": "0.65 eV"}}, "failed": {"barrier for electrons": "an error in a change of 1.63 eV, against a bar of 0.50 and 1.60 for predicting no change"}}, "known_limit": "Against 12 measured cases on GaN and SiC, ten of this method's conduction edges were within about 0.8 eV, as often high as low. MgO's was about 3 eV too low, and that of an oxide of Al and Ti 1.5 eV too high. So a change in the barrier for electrons between insulators was no better than predicting none.", "caveats": ["By our own rule, a cell is partly crystallised if its cations' strongest Bragg peak is over half a perfect crystal's. Glassy ones have 0.15 to 0.4 of it, and some lie between.", "The hybrid's gaps of these glasses can miss those of real films by about 2 eV either way. Silica's is 9.9 eV against a measured 8.9 (Afanas'ev and Stesmans, 2000), and MgO's barriers on GaN are 2.3 eV for holes and 0.1 for electrons, against a measured 1.2 and 2.8 (Supardan and colleagues, 2019)."], "against_photoemission": "This very pair wasn't compared. In the check's ZrO₂ on GaN, the insulator's conduction edge over the channel's valence edge is 0.32 eV below one group's measured value, and the barrier for holes is 0.75 eV above one group's measured value. Nitrogen moves the valence edge, and this design may miss by another amount.", "quench_ps": 13.8, "partly_crystallised": false, "strongest_bragg_peak_of_the_cations": 0.468, "barriers_ev": {"electrons": 1.071, "holes": 0.598}, "r2scan_gap_at_one_k_point_ev": 2.318, "largest_force_left_ev_angstrom": 0.056, "structure_from_learned_potential": {"lattice_angstrom": [[9.567, 5.524, 0.0], [-9.567, 5.524, 0.0], [0.0, 0.0, 44.386]], "sites_fractional": [["Ga", 0.9979, 0.496, 0.6318], ["Ga", 0.162, 0.8304, 0.6324], ["Ga", 0.0001, 0.9962, 0.6348], ["Ga", 0.1591, 0.3262, 0.632], ["Ga", 0.3277, 0.6611, 0.6311], ["Ga", 0.331, 0.1585, 0.6335], ["Ga", 0.4973, 0.4965, 0.6237], ["Ga", 0.6692, 0.8317, 0.6326], ["Ga", 0.4973, 0.995, 0.6335], ["Ga", 0.6654, 0.3357, 0.6332], ["Ga", 0.8363, 0.6644, 0.6333], ["Ga", 0.8254, 0.159, 0.6332], ["N", 0.1638, 0.6633, 0.6167], ["N", 0.3324, 0.9956, 0.6175], ["N", 0.1668, 0.1632, 0.6188], ["N", 0.3281, 0.4938, 0.6176], ["N", 0.4996, 0.8281, 0.6184], ["N", 0.4953, 0.3279, 0.6177], ["N", 0.6665, 0.6632, 0.6177], ["N", 0.834, 0.9976, 0.6178], ["N", 0.6622, 0.1659, 0.6189], ["N", 0.8307, 0.4967, 0.6176], ["N", 0.9972, 0.8318, 0.6171], ["N", 0.9931, 0.3268, 0.6178], ["Ga", 0.1658, 0.6667, 0.5734], ["Ga", 0.333, 0.9989, 0.574], ["Ga", 0.1665, 0.1654, 0.5745], ["Ga", 0.3306, 0.4992, 0.5726], ["Ga", 0.5004, 0.8333, 0.5741], ["Ga", 0.4994, 0.33, 0.5729], ["Ga", 0.6693, 0.6687, 0.573], ["Ga", 0.8345, 0.0004, 0.5741], ["Ga", 0.6664, 0.1665, 0.5744], ["Ga", 0.8332, 0.4998, 0.5739], ["Ga", 0.0002, 0.8339, 0.5739], ["Ga", 0.9983, 0.3323, 0.5739], ["N", 0.0, 0.5, 0.5592], ["N", 0.1667, 0.8333, 0.5592], ["N", 0.0, 0.0, 0.5592], ["N", 0.1667, 0.3333, 0.5592], ["N", 0.3333, 0.6667, 0.5592], ["N", 0.3333, 0.1667, 0.5592], ["N", 0.5, 0.5, 0.5592], ["N", 0.6667, 0.8333, 0.5592], ["N", 0.5, 0.0, 0.5592], ["N", 0.6667, 0.3333, 0.5592], ["N", 0.8333, 0.6667, 0.5592], ["N", 0.8333, 0.1667, 0.5592], ["Ga", 0.0, 0.5, 0.5151], ["Ga", 0.1667, 0.8333, 0.5151], ["Ga", 0.0, 0.0, 0.5151], ["Ga", 0.1667, 0.3333, 0.5151], ["Ga", 0.3333, 0.6667, 0.5151], ["Ga", 0.3333, 0.1667, 0.5151], ["Ga", 0.5, 0.5, 0.5151], ["Ga", 0.6667, 0.8333, 0.5151], ["Ga", 0.5, 0.0, 0.5151], ["Ga", 0.6667, 0.3333, 0.5151], ["Ga", 0.8333, 0.6667, 0.5151], ["Ga", 0.8333, 0.1667, 0.5151], ["N", 0.1667, 0.6667, 0.5007], ["N", 0.3333, 1.0, 0.5007], ["N", 0.1667, 0.1667, 0.5007], ["N", 0.3333, 0.5, 0.5007], ["N", 0.5, 0.8333, 0.5007], ["N", 0.5, 0.3333, 0.5007], ["N", 0.6667, 0.6667, 0.5007], ["N", 0.8333, 1.0, 0.5007], ["N", 0.6667, 0.1667, 0.5007], ["N", 0.8333, 0.5, 0.5007], ["N", 0.0, 0.8333, 0.5007], ["N", 1.0, 0.3333, 0.5007], ["Ga", 0.1667, 0.6667, 0.4566], ["Ga", 0.3333, 1.0, 0.4566], ["Ga", 0.1667, 0.1667, 0.4566], ["Ga", 0.3333, 0.5, 0.4566], ["Ga", 0.5, 0.8333, 0.4566], ["Ga", 0.5, 0.3333, 0.4566], ["Ga", 0.6667, 0.6667, 0.4566], ["Ga", 0.8333, 1.0, 0.4566], ["Ga", 0.6667, 0.1667, 0.4566], ["Ga", 0.8333, 0.5, 0.4566], ["Ga", 0.0, 0.8333, 0.4566], ["Ga", 1.0, 0.3333, 0.4566], ["N", 0.0, 0.5, 0.4422], ["N", 0.1667, 0.8333, 0.4422], ["N", 0.0, 0.0, 0.4422], ["N", 0.1667, 0.3333, 0.4422], ["N", 0.3333, 0.6667, 0.4422], ["N", 0.3333, 0.1667, 0.4422], ["N", 0.5, 0.5, 0.4422], ["N", 0.6667, 0.8333, 0.4422], ["N", 0.5, 0.0, 0.4422], ["N", 0.6667, 0.3333, 0.4422], ["N", 0.8333, 0.6667, 0.4422], ["N", 0.8333, 0.1667, 0.4422], ["Ga", 0.0, 0.5, 0.3981], ["Ga", 0.1667, 0.8333, 0.3981], ["Ga", 0.0, 0.0, 0.3981], ["Ga", 0.1667, 0.3333, 0.3981], ["Ga", 0.3333, 0.6667, 0.3981], ["Ga", 0.3333, 0.1667, 0.3981], ["Ga", 0.5, 0.5, 0.3981], ["Ga", 0.6667, 0.8333, 0.3981], ["Ga", 0.5, 0.0, 0.3981], ["Ga", 0.6667, 0.3333, 0.3981], ["Ga", 0.8333, 0.6667, 0.3981], ["Ga", 0.8333, 0.1667, 0.3981], ["N", 0.1667, 0.6667, 0.3837], ["N", 0.3333, 1.0, 0.3837], ["N", 0.1667, 0.1667, 0.3837], ["N", 0.3333, 0.5, 0.3837], ["N", 0.5, 0.8333, 0.3837], ["N", 0.5, 0.3333, 0.3837], ["N", 0.6667, 0.6667, 0.3837], ["N", 0.8333, 1.0, 0.3837], ["N", 0.6667, 0.1667, 0.3837], ["N", 0.8333, 0.5, 0.3837], ["N", 0.0, 0.8333, 0.3837], ["N", 1.0, 0.3333, 0.3837], ["H", 0.3333, 1.0, 0.3607], ["H", 0.1667, 0.1667, 0.3607], ["H", 0.3333, 0.5, 0.3607], ["H", 0.5, 0.8333, 0.3607], ["H", 0.6667, 0.6667, 0.3607], ["H", 0.6667, 0.1667, 0.3607], ["H", 0.8333, 0.5, 0.3607], ["H", 0.0, 0.8333, 0.3607], ["H", 1.0, 0.3333, 0.3607], ["Ga", 0.0051, 0.5061, 0.999], ["Ga", 0.1723, 0.8439, 0.9976], ["Ga", 0.005, 0.0058, 0.0009], ["Ga", 0.1718, 0.3392, 0.0026], ["Ga", 0.3368, 0.6727, 0.0001], ["Ga", 0.3393, 0.173, 0.0002], ["Ga", 0.5006, 0.5018, 0.9994], ["Ga", 0.6699, 0.8387, 0.0008], ["Ga", 0.5046, 0.0064, 0.9999], ["Ga", 0.6757, 0.3397, 0.9969], ["Ga", 0.8419, 0.6748, 0.9983], ["Ga", 0.8388, 0.1709, 0.0013], ["N", 0.1711, 0.6754, 0.0131], ["N", 0.3384, 0.0049, 0.0142], ["N", 0.1733, 0.1729, 0.0153], ["N", 0.3381, 0.5069, 0.0149], ["N", 0.5028, 0.8389, 0.0143], ["N", 0.509, 0.34, 0.0134], ["N", 0.6707, 0.6698, 0.0132], ["N", 0.8357, 0.0032, 0.0151], ["N", 0.6711, 0.1719, 0.0137], ["N", 0.8378, 0.5062, 0.0135], ["N", 0.0054, 0.8384, 0.0145], ["N", 0.004, 0.3396, 0.0148], ["Ga", 0.167, 0.6682, 0.0576], ["Ga", 0.3334, 0.9998, 0.0581], ["Ga", 0.1678, 0.1671, 0.0589], ["Ga", 0.3346, 0.5013, 0.0588], ["Ga", 0.5003, 0.8342, 0.0584], ["Ga", 0.502, 0.3344, 0.0577], ["Ga", 0.6677, 0.6668, 0.0578], ["Ga", 0.8336, 0.0002, 0.0588], ["Ga", 0.6669, 0.1678, 0.058], ["Ga", 0.8335, 0.5006, 0.0576], ["Ga", 0.0008, 0.8333, 0.0582], ["Ga", 0.0003, 0.3347, 0.0587], ["N", 0.0, 0.5, 0.0729], ["N", 0.1667, 0.8333, 0.0729], ["N", 0.0, 0.0, 0.0729], ["N", 0.1667, 0.3333, 0.0729], ["N", 0.3333, 0.6667, 0.0729], ["N", 0.3333, 0.1667, 0.0729], ["N", 0.5, 0.5, 0.0729], ["N", 0.6667, 0.8333, 0.0729], ["N", 0.5, 0.0, 0.0729], ["N", 0.6667, 0.3333, 0.0729], ["N", 0.8333, 0.6667, 0.0729], ["N", 0.8333, 0.1667, 0.0729], ["Ga", 0.0, 0.5, 0.117], ["Ga", 0.1667, 0.8333, 0.117], ["Ga", 0.0, 0.0, 0.117], ["Ga", 0.1667, 0.3333, 0.117], ["Ga", 0.3333, 0.6667, 0.117], ["Ga", 0.3333, 0.1667, 0.117], ["Ga", 0.5, 0.5, 0.117], ["Ga", 0.6667, 0.8333, 0.117], ["Ga", 0.5, 0.0, 0.117], ["Ga", 0.6667, 0.3333, 0.117], ["Ga", 0.8333, 0.6667, 0.117], ["Ga", 0.8333, 0.1667, 0.117], ["N", 0.1667, 0.6667, 0.1314], ["N", 0.3333, 1.0, 0.1314], ["N", 0.1667, 0.1667, 0.1314], ["N", 0.3333, 0.5, 0.1314], ["N", 0.5, 0.8333, 0.1314], ["N", 0.5, 0.3333, 0.1314], ["N", 0.6667, 0.6667, 0.1314], ["N", 0.8333, 1.0, 0.1314], ["N", 0.6667, 0.1667, 0.1314], ["N", 0.8333, 0.5, 0.1314], ["N", 0.0, 0.8333, 0.1314], ["N", 1.0, 0.3333, 0.1314], ["Ga", 0.1667, 0.6667, 0.1755], ["Ga", 0.3333, 1.0, 0.1755], ["Ga", 0.1667, 0.1667, 0.1755], ["Ga", 0.3333, 0.5, 0.1755], ["Ga", 0.5, 0.8333, 0.1755], ["Ga", 0.5, 0.3333, 0.1755], ["Ga", 0.6667, 0.6667, 0.1755], ["Ga", 0.8333, 1.0, 0.1755], ["Ga", 0.6667, 0.1667, 0.1755], ["Ga", 0.8333, 0.5, 0.1755], ["Ga", 0.0, 0.8333, 0.1755], ["Ga", 1.0, 0.3333, 0.1755], ["N", 0.0, 0.5, 0.19], ["N", 0.1667, 0.8333, 0.19], ["N", 0.0, 0.0, 0.19], ["N", 0.1667, 0.3333, 0.19], ["N", 0.3333, 0.6667, 0.19], ["N", 0.3333, 0.1667, 0.19], ["N", 0.5, 0.5, 0.19], ["N", 0.6667, 0.8333, 0.19], ["N", 0.5, 0.0, 0.19], ["N", 0.6667, 0.3333, 0.19], ["N", 0.8333, 0.6667, 0.19], ["N", 0.8333, 0.1667, 0.19], ["Ga", 0.0, 0.5, 0.2341], ["Ga", 0.1667, 0.8333, 0.2341], ["Ga", 0.0, 0.0, 0.2341], ["Ga", 0.1667, 0.3333, 0.2341], ["Ga", 0.3333, 0.6667, 0.2341], ["Ga", 0.3333, 0.1667, 0.2341], ["Ga", 0.5, 0.5, 0.2341], ["Ga", 0.6667, 0.8333, 0.2341], ["Ga", 0.5, 0.0, 0.2341], ["Ga", 0.6667, 0.3333, 0.2341], ["Ga", 0.8333, 0.6667, 0.2341], ["Ga", 0.8333, 0.1667, 0.2341], ["N", 0.1667, 0.6667, 0.2485], ["N", 0.3333, 1.0, 0.2485], ["N", 0.1667, 0.1667, 0.2485], ["N", 0.3333, 0.5, 0.2485], ["N", 0.5, 0.8333, 0.2485], ["N", 0.5, 0.3333, 0.2485], ["N", 0.6667, 0.6667, 0.2485], ["N", 0.8333, 1.0, 0.2485], ["N", 0.6667, 0.1667, 0.2485], ["N", 0.8333, 0.5, 0.2485], ["N", 0.0, 0.8333, 0.2485], ["N", 1.0, 0.3333, 0.2485], ["H", 0.3333, 1.0, 0.2715], ["H", 0.1667, 0.1667, 0.2715], ["H", 0.3333, 0.5, 0.2715], ["H", 0.5, 0.8333, 0.2715], ["H", 0.6667, 0.6667, 0.2715], ["H", 0.6667, 0.1667, 0.2715], ["H", 0.8333, 0.5, 0.2715], ["H", 0.0, 0.8333, 0.2715], ["H", 1.0, 0.3333, 0.2715], ["Zr", 0.2348, 0.1022, 0.8042], ["O", 0.6779, 0.9939, 0.9082], ["O", 0.2569, 0.7508, 0.7759], ["O", 0.8016, 0.1239, 0.6748], ["Zr", 0.1907, 0.5783, 0.8052], ["Zr", 0.5244, 0.3301, 0.7663], ["O", 0.8039, 0.3825, 0.8999], ["O", 0.3642, 0.1802, 0.9595], ["Zr", 0.4142, 0.4688, 0.8226], ["O", 0.3025, 0.6353, 0.6726], ["O", 0.0073, 0.0384, 0.9009], ["O", 0.2002, 0.9851, 0.9009], ["O", 0.7374, 0.7187, 0.7252], ["O", 0.5259, 0.4623, 0.7292], ["Al", 0.9484, 0.8188, 0.8272], ["O", 0.5431, 0.5069, 0.7868], ["O", 0.1418, 0.6475, 0.72], ["O", 0.0599, 0.0984, 0.7857], ["N", 0.1557, 0.8222, 0.6746], ["Zr", 0.7396, 0.2053, 0.9266], ["O", 0.4878, 0.5109, 0.957], ["O", 0.3448, 0.6758, 0.9576], ["O", 0.0111, 0.1728, 0.8509], ["O", 0.7707, 0.8072, 0.8991], ["O", 0.6866, 0.5396, 0.9038], ["O", 0.9015, 0.5779, 0.7283], ["O", 0.5715, 0.0509, 0.7335], ["Zr", 0.4948, 0.6121, 0.7507], ["N", 0.0037, 0.9946, 0.6778], ["Zr", 0.8653, 0.3819, 0.7529], ["Zr", 0.827, 0.0109, 0.8782], ["O", 0.111, 0.9508, 0.8417], ["O", 0.205, 0.9435, 0.7786], ["N", 0.8509, 0.6906, 0.9543], ["Zr", 0.3047, 0.5107, 0.9304], ["O", 0.3436, 0.1416, 0.6753], ["O", 0.1295, 0.3231, 0.6732], ["Zr", 0.698, 0.6625, 0.8646], ["O", 0.392, 0.2389, 0.8976], ["O", 0.1701, 0.5328, 0.9031], ["O", 0.4882, 0.6624, 0.9102], ["O", 0.714, 0.3427, 0.9556], ["O", 0.816, 0.263, 0.7911], ["Zr", 0.9742, 0.16, 0.6997], ["Zr", 0.5011, 0.8442, 0.9298], ["Al", 0.0049, 0.653, 0.6908], ["O", 0.66, 0.7728, 0.7749], ["N", 0.4994, 0.9844, 0.6765], ["Al", 0.8431, 0.8245, 0.6926], ["O", 0.0108, 0.8684, 0.7311], ["O", 0.8265, 0.9902, 0.7251], ["O", 0.271, 0.9071, 0.7279], ["N", 0.0088, 0.0202, 0.9592], ["O", 0.6401, 0.3524, 0.6746], ["O", 0.5596, 0.1551, 0.9046], ["Zr", 0.8662, 0.8918, 0.7615], ["O", 0.353, 0.8579, 0.9056], ["Zr", 0.3143, 0.8076, 0.6946], ["Zr", 0.1542, 0.4791, 0.7038], ["Zr", 0.5253, 0.1705, 0.7011], ["O", 0.4814, 0.7671, 0.7232], ["Zr", 0.0264, 0.1835, 0.9367], ["O", 0.811, 0.0093, 0.7902], ["O", 0.0006, 0.5057, 0.673], ["O", 0.511, 0.0087, 0.9567], ["O", 0.9782, 0.4004, 0.8355], ["O", 0.7052, 0.0325, 0.8438], ["O", 0.2966, 0.2504, 0.8386], ["O", 0.5542, 0.4581, 0.853], ["O", 0.1765, 0.6922, 0.8403], ["Zr", 0.7131, 0.5236, 0.7088], ["Zr", 0.6373, 0.9431, 0.7047], ["O", 0.1933, 0.3105, 0.9009], ["Zr", 0.6375, 0.8587, 0.813], ["Zr", 0.951, 0.1977, 0.8078], ["Zr", 0.894, 0.5483, 0.9296], ["O", 0.6479, 0.8241, 0.9588], ["O", 0.9386, 0.7863, 0.7881], ["Zr", 0.5954, 0.3425, 0.8852], ["O", 0.6753, 0.3301, 0.7311], ["N", 0.4595, 0.149, 0.7947], ["Zr", 0.2016, 0.1507, 0.877], ["O", 0.82, 0.8617, 0.8409], ["O", 0.0207, 0.7146, 0.9017], ["O", 0.3981, 0.1632, 0.734], ["O", 0.1772, 0.3518, 0.9603], ["O", 0.0008, 0.5516, 0.7835], ["N", 0.8466, 0.6675, 0.6756], ["O", 0.0085, 0.5181, 0.9577], ["Zr", 0.2088, 0.823, 0.8736], ["O", 0.5519, 0.6819, 0.8403], ["O", 0.8541, 0.6395, 0.8414], ["Zr", 0.8325, 0.4519, 0.8204], ["Zr", 0.4053, 0.9758, 0.7661], ["Zr", 0.1805, 0.0246, 0.7069], ["Zr", 0.5473, 0.0923, 0.8307], ["Zr", 0.373, 0.0621, 0.9295], ["O", 0.513, 0.934, 0.8], ["Zr", 0.6605, 0.6671, 0.9371], ["O", 0.3184, 0.292, 0.7795], ["O", 0.2824, 0.4662, 0.7359], ["O", 0.3753, 0.9979, 0.8523], ["Zr", 0.0208, 0.8812, 0.9312], ["O", 0.6935, 0.8286, 0.6739], ["O", 0.1821, 0.8867, 0.956], ["Al", 0.1868, 0.3, 0.7573], ["O", 0.8584, 0.1773, 0.9594], ["O", 0.3811, 0.6038, 0.7914], ["N", 0.9795, 0.3236, 0.7262], ["O", 0.1078, 0.3612, 0.7851], ["Zr", 0.0843, 0.3861, 0.8722], ["O", 0.6697, 0.2987, 0.8451], ["O", 0.2453, 0.4752, 0.8413], ["Zr", 0.0825, 0.7478, 0.7585], ["O", 0.1392, 0.1715, 0.7271], ["O", 0.7275, 0.4328, 0.7837], ["O", 0.9116, 0.2173, 0.9006]]}, "structure_after_r2scan": {"lattice_angstrom": [[9.567, 5.524, 0.0], [-9.567, 5.524, 0.0], [0.0, 0.0, 44.386]], "sites_fractional": [["Ga", 0.9976, 0.4958, 0.6319], ["Ga", 0.1613, 0.8299, 0.6327], ["Ga", 0.9994, 0.9958, 0.635], ["Ga", 0.1585, 0.326, 0.6323], ["Ga", 0.327, 0.6607, 0.6313], ["Ga", 0.3303, 0.1582, 0.6336], ["Ga", 0.4972, 0.4964, 0.6243], ["Ga", 0.6682, 0.8314, 0.6326], ["Ga", 0.4967, 0.9949, 0.6339], ["Ga", 0.6653, 0.3356, 0.6333], ["Ga", 0.8359, 0.6635, 0.633], ["Ga", 0.825, 0.1587, 0.6334], ["N", 0.1634, 0.663, 0.6167], ["N", 0.3318, 0.9954, 0.6177], ["N", 0.1665, 0.1634, 0.619], ["N", 0.3277, 0.4935, 0.6178], ["N", 0.4988, 0.8279, 0.6185], ["N", 0.4951, 0.3277, 0.6178], ["N", 0.6662, 0.6632, 0.6178], ["N", 0.8332, 0.9975, 0.6178], ["N", 0.6619, 0.1659, 0.6191], ["N", 0.8305, 0.496, 0.6175], ["N", 0.9969, 0.8317, 0.6172], ["N", 0.9929, 0.3265, 0.618], ["Ga", 0.1657, 0.6668, 0.5736], ["Ga", 0.333, 0.9988, 0.5741], ["Ga", 0.1663, 0.1653, 0.5746], ["Ga", 0.3306, 0.4992, 0.5728], ["Ga", 0.5002, 0.8334, 0.5742], ["Ga", 0.4993, 0.3301, 0.5731], ["Ga", 0.6692, 0.6687, 0.5731], ["Ga", 0.8345, 0.0004, 0.5742], ["Ga", 0.6662, 0.1664, 0.5746], ["Ga", 0.8332, 0.4997, 0.5739], ["Ga", 0.0002, 0.834, 0.574], ["Ga", 0.9982, 0.3323, 0.574], ["N", 0.0, 0.5, 0.5592], ["N", 0.1667, 0.8333, 0.5592], ["N", 0.0, 0.0, 0.5592], ["N", 0.1667, 0.3333, 0.5592], ["N", 0.3333, 0.6667, 0.5592], ["N", 0.3333, 0.1667, 0.5592], ["N", 0.5, 0.5, 0.5592], ["N", 0.6667, 0.8333, 0.5592], ["N", 0.5, 0.0, 0.5592], ["N", 0.6667, 0.3333, 0.5592], ["N", 0.8333, 0.6667, 0.5592], ["N", 0.8333, 0.1667, 0.5592], ["Ga", 0.0, 0.5, 0.5151], ["Ga", 0.1667, 0.8333, 0.5151], ["Ga", 0.0, 0.0, 0.5151], ["Ga", 0.1667, 0.3333, 0.5151], ["Ga", 0.3333, 0.6667, 0.5151], ["Ga", 0.3333, 0.1667, 0.5151], ["Ga", 0.5, 0.5, 0.5151], ["Ga", 0.6667, 0.8333, 0.5151], ["Ga", 0.5, 0.0, 0.5151], ["Ga", 0.6667, 0.3333, 0.5151], ["Ga", 0.8333, 0.6667, 0.5151], ["Ga", 0.8333, 0.1667, 0.5151], ["N", 0.1667, 0.6667, 0.5007], ["N", 0.3333, 1.0, 0.5007], ["N", 0.1667, 0.1667, 0.5007], ["N", 0.3333, 0.5, 0.5007], ["N", 0.5, 0.8333, 0.5007], ["N", 0.5, 0.3333, 0.5007], ["N", 0.6667, 0.6667, 0.5007], ["N", 0.8333, 1.0, 0.5007], ["N", 0.6667, 0.1667, 0.5007], ["N", 0.8333, 0.5, 0.5007], ["N", 0.0, 0.8333, 0.5007], ["N", 1.0, 0.3333, 0.5007], ["Ga", 0.1667, 0.6667, 0.4566], ["Ga", 0.3333, 1.0, 0.4566], ["Ga", 0.1667, 0.1667, 0.4566], ["Ga", 0.3333, 0.5, 0.4566], ["Ga", 0.5, 0.8333, 0.4566], ["Ga", 0.5, 0.3333, 0.4566], ["Ga", 0.6667, 0.6667, 0.4566], ["Ga", 0.8333, 1.0, 0.4566], ["Ga", 0.6667, 0.1667, 0.4566], ["Ga", 0.8333, 0.5, 0.4566], ["Ga", 0.0, 0.8333, 0.4566], ["Ga", 1.0, 0.3333, 0.4566], ["N", 0.0, 0.5, 0.4422], ["N", 0.1667, 0.8333, 0.4422], ["N", 0.0, 0.0, 0.4422], ["N", 0.1667, 0.3333, 0.4422], ["N", 0.3333, 0.6667, 0.4422], ["N", 0.3333, 0.1667, 0.4422], ["N", 0.5, 0.5, 0.4422], ["N", 0.6667, 0.8333, 0.4422], ["N", 0.5, 0.0, 0.4422], ["N", 0.6667, 0.3333, 0.4422], ["N", 0.8333, 0.6667, 0.4422], ["N", 0.8333, 0.1667, 0.4422], ["Ga", 0.0, 0.5, 0.3981], ["Ga", 0.1667, 0.8333, 0.3981], ["Ga", 0.0, 0.0, 0.3981], ["Ga", 0.1667, 0.3333, 0.3981], ["Ga", 0.3333, 0.6667, 0.3981], ["Ga", 0.3333, 0.1667, 0.3981], ["Ga", 0.5, 0.5, 0.3981], ["Ga", 0.6667, 0.8333, 0.3981], ["Ga", 0.5, 0.0, 0.3981], ["Ga", 0.6667, 0.3333, 0.3981], ["Ga", 0.8333, 0.6667, 0.3981], ["Ga", 0.8333, 0.1667, 0.3981], ["N", 0.1667, 0.6667, 0.3837], ["N", 0.3333, 1.0, 0.3837], ["N", 0.1667, 0.1667, 0.3837], ["N", 0.3333, 0.5, 0.3837], ["N", 0.5, 0.8333, 0.3837], ["N", 0.5, 0.3333, 0.3837], ["N", 0.6667, 0.6667, 0.3837], ["N", 0.8333, 1.0, 0.3837], ["N", 0.6667, 0.1667, 0.3837], ["N", 0.8333, 0.5, 0.3837], ["N", 0.0, 0.8333, 0.3837], ["N", 1.0, 0.3333, 0.3837], ["H", 0.3333, 1.0, 0.3607], ["H", 0.1667, 0.1667, 0.3607], ["H", 0.3333, 0.5, 0.3607], ["H", 0.5, 0.8333, 0.3607], ["H", 0.6667, 0.6667, 0.3607], ["H", 0.6667, 0.1667, 0.3607], ["H", 0.8333, 0.5, 0.3607], ["H", 0.0, 0.8333, 0.3607], ["H", 1.0, 0.3333, 0.3607], ["Ga", 0.0036, 0.505, 0.9992], ["Ga", 0.1706, 0.8427, 0.9977], ["Ga", 0.0036, 0.0046, 0.0009], ["Ga", 0.1702, 0.3378, 0.0026], ["Ga", 0.3348, 0.6708, 0.0001], ["Ga", 0.3384, 0.1717, 0.0002], ["Ga", 0.499, 0.5002, 0.9997], ["Ga", 0.6681, 0.8367, 0.0009], ["Ga", 0.5028, 0.0046, 0.9999], ["Ga", 0.6746, 0.3381, 0.9971], ["Ga", 0.8401, 0.6731, 0.9984], ["Ga", 0.8372, 0.1696, 0.0015], ["N", 0.1698, 0.6743, 0.0132], ["N", 0.3371, 0.0036, 0.0144], ["N", 0.1724, 0.1719, 0.0152], ["N", 0.3366, 0.5055, 0.015], ["N", 0.5013, 0.8374, 0.0143], ["N", 0.508, 0.3387, 0.0135], ["N", 0.6691, 0.6684, 0.0135], ["N", 0.8342, 0.0018, 0.0151], ["N", 0.6697, 0.1704, 0.0138], ["N", 0.8366, 0.5049, 0.0137], ["N", 0.0041, 0.8373, 0.0145], ["N", 0.0027, 0.3384, 0.0149], ["Ga", 0.1668, 0.6682, 0.0577], ["Ga", 0.3333, 0.9998, 0.0582], ["Ga", 0.1677, 0.167, 0.0588], ["Ga", 0.3343, 0.5012, 0.0588], ["Ga", 0.5, 0.8341, 0.0584], ["Ga", 0.5019, 0.3342, 0.0578], ["Ga", 0.6675, 0.6666, 0.0579], ["Ga", 0.8334, 0.0, 0.0588], ["Ga", 0.6666, 0.1675, 0.0581], ["Ga", 0.8333, 0.5006, 0.0576], ["Ga", 0.0006, 0.8332, 0.0581], ["Ga", 0.0002, 0.3345, 0.0587], ["N", 0.0, 0.5, 0.0729], ["N", 0.1667, 0.8333, 0.0729], ["N", 0.0, 0.0, 0.0729], ["N", 0.1667, 0.3333, 0.0729], ["N", 0.3333, 0.6667, 0.0729], ["N", 0.3333, 0.1667, 0.0729], ["N", 0.5, 0.5, 0.0729], ["N", 0.6667, 0.8333, 0.0729], ["N", 0.5, 0.0, 0.0729], ["N", 0.6667, 0.3333, 0.0729], ["N", 0.8333, 0.6667, 0.0729], ["N", 0.8333, 0.1667, 0.0729], ["Ga", 0.0, 0.5, 0.117], ["Ga", 0.1667, 0.8333, 0.117], ["Ga", 0.0, 0.0, 0.117], ["Ga", 0.1667, 0.3333, 0.117], ["Ga", 0.3333, 0.6667, 0.117], ["Ga", 0.3333, 0.1667, 0.117], ["Ga", 0.5, 0.5, 0.117], ["Ga", 0.6667, 0.8333, 0.117], ["Ga", 0.5, 0.0, 0.117], ["Ga", 0.6667, 0.3333, 0.117], ["Ga", 0.8333, 0.6667, 0.117], ["Ga", 0.8333, 0.1667, 0.117], ["N", 0.1667, 0.6667, 0.1314], ["N", 0.3333, 1.0, 0.1314], ["N", 0.1667, 0.1667, 0.1314], ["N", 0.3333, 0.5, 0.1314], ["N", 0.5, 0.8333, 0.1314], ["N", 0.5, 0.3333, 0.1314], ["N", 0.6667, 0.6667, 0.1314], ["N", 0.8333, 1.0, 0.1314], ["N", 0.6667, 0.1667, 0.1314], ["N", 0.8333, 0.5, 0.1314], ["N", 0.0, 0.8333, 0.1314], ["N", 1.0, 0.3333, 0.1314], ["Ga", 0.1667, 0.6667, 0.1755], ["Ga", 0.3333, 1.0, 0.1755], ["Ga", 0.1667, 0.1667, 0.1755], ["Ga", 0.3333, 0.5, 0.1755], ["Ga", 0.5, 0.8333, 0.1755], ["Ga", 0.5, 0.3333, 0.1755], ["Ga", 0.6667, 0.6667, 0.1755], ["Ga", 0.8333, 1.0, 0.1755], ["Ga", 0.6667, 0.1667, 0.1755], ["Ga", 0.8333, 0.5, 0.1755], ["Ga", 0.0, 0.8333, 0.1755], ["Ga", 1.0, 0.3333, 0.1755], ["N", 0.0, 0.5, 0.19], ["N", 0.1667, 0.8333, 0.19], ["N", 0.0, 0.0, 0.19], ["N", 0.1667, 0.3333, 0.19], ["N", 0.3333, 0.6667, 0.19], ["N", 0.3333, 0.1667, 0.19], ["N", 0.5, 0.5, 0.19], ["N", 0.6667, 0.8333, 0.19], ["N", 0.5, 0.0, 0.19], ["N", 0.6667, 0.3333, 0.19], ["N", 0.8333, 0.6667, 0.19], ["N", 0.8333, 0.1667, 0.19], ["Ga", 0.0, 0.5, 0.2341], ["Ga", 0.1667, 0.8333, 0.2341], ["Ga", 0.0, 0.0, 0.2341], ["Ga", 0.1667, 0.3333, 0.2341], ["Ga", 0.3333, 0.6667, 0.2341], ["Ga", 0.3333, 0.1667, 0.2341], ["Ga", 0.5, 0.5, 0.2341], ["Ga", 0.6667, 0.8333, 0.2341], ["Ga", 0.5, 0.0, 0.2341], ["Ga", 0.6667, 0.3333, 0.2341], ["Ga", 0.8333, 0.6667, 0.2341], ["Ga", 0.8333, 0.1667, 0.2341], ["N", 0.1667, 0.6667, 0.2485], ["N", 0.3333, 1.0, 0.2485], ["N", 0.1667, 0.1667, 0.2485], ["N", 0.3333, 0.5, 0.2485], ["N", 0.5, 0.8333, 0.2485], ["N", 0.5, 0.3333, 0.2485], ["N", 0.6667, 0.6667, 0.2485], ["N", 0.8333, 1.0, 0.2485], ["N", 0.6667, 0.1667, 0.2485], ["N", 0.8333, 0.5, 0.2485], ["N", 0.0, 0.8333, 0.2485], ["N", 1.0, 0.3333, 0.2485], ["H", 0.3333, 1.0, 0.2715], ["H", 0.1667, 0.1667, 0.2715], ["H", 0.3333, 0.5, 0.2715], ["H", 0.5, 0.8333, 0.2715], ["H", 0.6667, 0.6667, 0.2715], ["H", 0.6667, 0.1667, 0.2715], ["H", 0.8333, 0.5, 0.2715], ["H", 0.0, 0.8333, 0.2715], ["H", 1.0, 0.3333, 0.2715], ["Zr", 0.2343, 0.1029, 0.804], ["O", 0.6746, 0.9896, 0.9089], ["O", 0.2533, 0.7487, 0.7764], ["O", 0.8006, 0.1232, 0.6748], ["Zr", 0.1873, 0.5753, 0.8054], ["Zr", 0.524, 0.3309, 0.7665], ["O", 0.7993, 0.3778, 0.9002], ["O", 0.3625, 0.1766, 0.9597], ["Zr", 0.4104, 0.4637, 0.8223], ["O", 0.3011, 0.6355, 0.6727], ["O", 0.0013, 0.0321, 0.9012], ["O", 0.1945, 0.9782, 0.9008], ["O", 0.7427, 0.7237, 0.7245], ["O", 0.5264, 0.4649, 0.7293], ["Al", 0.9437, 0.8161, 0.8273], ["O", 0.5453, 0.5098, 0.787], ["O", 0.139, 0.6456, 0.7202], ["O", 0.0689, 0.1155, 0.7841], ["N", 0.1536, 0.8209, 0.6749], ["Zr", 0.7359, 0.2005, 0.9266], ["O", 0.485, 0.5076, 0.9576], ["O", 0.3409, 0.6705, 0.9579], ["O", 0.006, 0.168, 0.8511], ["O", 0.7633, 0.8007, 0.8995], ["O", 0.6795, 0.5331, 0.9042], ["O", 0.8989, 0.5773, 0.7286], ["O", 0.5684, 0.0495, 0.7336], ["Zr", 0.4839, 0.607, 0.7513], ["N", 0.0004, 0.9929, 0.678], ["Zr", 0.8622, 0.3798, 0.7534], ["Zr", 0.8214, 0.0051, 0.8784], ["O", 0.106, 0.9515, 0.8411], ["O", 0.202, 0.9422, 0.7788], ["N", 0.8466, 0.6867, 0.9547], ["Zr", 0.3002, 0.5052, 0.9303], ["O", 0.3417, 0.1408, 0.6754], ["O", 0.1286, 0.3225, 0.6735], ["Zr", 0.6928, 0.657, 0.8645], ["O", 0.3857, 0.231, 0.8973], ["O", 0.1654, 0.5273, 0.9035], ["O", 0.4828, 0.658, 0.9106], ["O", 0.7135, 0.3406, 0.956], ["O", 0.8146, 0.2587, 0.7908], ["Zr", 0.9721, 0.159, 0.6999], ["Zr", 0.4973, 0.8396, 0.9302], ["Al", 0.0036, 0.6512, 0.6909], ["O", 0.6515, 0.7731, 0.7735], ["N", 0.4971, 0.9833, 0.6769], ["Al", 0.8413, 0.8218, 0.6911], ["O", 0.0118, 0.8681, 0.7315], ["O", 0.8237, 0.9966, 0.7263], ["O", 0.2694, 0.9056, 0.7281], ["N", 0.0063, 0.0167, 0.9592], ["O", 0.6389, 0.3514, 0.6747], ["O", 0.5555, 0.1511, 0.9054], ["Zr", 0.858, 0.8835, 0.7601], ["O", 0.3483, 0.8529, 0.9066], ["Zr", 0.3125, 0.8063, 0.6948], ["Zr", 0.1523, 0.4773, 0.7043], ["Zr", 0.5227, 0.1703, 0.7012], ["O", 0.4771, 0.765, 0.7231], ["Zr", 0.0224, 0.1799, 0.9368], ["O", 0.8162, 0.0005, 0.7923], ["O", 0.9993, 0.5048, 0.6731], ["O", 0.507, 0.0041, 0.957], ["O", 0.9732, 0.3951, 0.836], ["O", 0.6967, 0.024, 0.8445], ["O", 0.2926, 0.2464, 0.8389], ["O", 0.5497, 0.4533, 0.853], ["O", 0.1718, 0.6854, 0.8411], ["Zr", 0.7117, 0.5229, 0.7089], ["Zr", 0.6353, 0.9419, 0.7052], ["O", 0.189, 0.3049, 0.9013], ["Zr", 0.6341, 0.8543, 0.8129], ["Zr", 0.9501, 0.1963, 0.8078], ["Zr", 0.8895, 0.5428, 0.9299], ["O", 0.6444, 0.8191, 0.9591], ["O", 0.9338, 0.7862, 0.7882], ["Zr", 0.59, 0.3368, 0.8852], ["O", 0.6729, 0.3293, 0.7313], ["N", 0.4554, 0.1475, 0.7952], ["Zr", 0.1948, 0.1435, 0.8767], ["O", 0.8151, 0.8558, 0.8419], ["O", 0.0158, 0.709, 0.902], ["O", 0.3957, 0.1624, 0.7343], ["O", 0.1723, 0.3478, 0.9605], ["O", 0.9963, 0.5503, 0.7844], ["N", 0.8449, 0.665, 0.6753], ["O", 0.0064, 0.5174, 0.9581], ["Zr", 0.205, 0.8157, 0.8745], ["O", 0.5484, 0.6778, 0.8401], ["O", 0.8514, 0.6363, 0.8413], ["Zr", 0.8299, 0.4493, 0.821], ["Zr", 0.4023, 0.9746, 0.7664], ["Zr", 0.1791, 0.0238, 0.7073], ["Zr", 0.5435, 0.0873, 0.831], ["Zr", 0.3683, 0.0578, 0.9295], ["O", 0.512, 0.9329, 0.7997], ["Zr", 0.6567, 0.662, 0.9371], ["O", 0.322, 0.2966, 0.7803], ["O", 0.2763, 0.4602, 0.7368], ["O", 0.3718, 0.9908, 0.8529], ["Zr", 0.0168, 0.8769, 0.9312], ["O", 0.6912, 0.8279, 0.674], ["O", 0.1779, 0.8838, 0.9563], ["Al", 0.1797, 0.2903, 0.7589], ["O", 0.8555, 0.1742, 0.9597], ["O", 0.3774, 0.6012, 0.7918], ["N", 0.9779, 0.3237, 0.7263], ["O", 0.1067, 0.3641, 0.7858], ["Zr", 0.0812, 0.3817, 0.8721], ["O", 0.6664, 0.2934, 0.8456], ["O", 0.2421, 0.4706, 0.8417], ["Zr", 0.0803, 0.7466, 0.7589], ["O", 0.1383, 0.1709, 0.7268], ["O", 0.7236, 0.4276, 0.7845], ["O", 0.9077, 0.2124, 0.9009]]}, "definitions": "The barrier for holes is the channel's valence edge less the insulator's, and that for electrons is the insulator's conduction edge less the channel's. By our own rule, the glass's valence edge passes over one filled level for every 20 anions, which in oxides usually puts it 0.2 to 0.7 eV under the highest, and with nitrogen can put it further. Its conduction edge passes over up to as many empty levels that are spread over fewer than ten atoms.", "run_times": ["r²SCAN and HSE06 on the channel's crystal (4 atoms): 11 s on 16 vCPUs (Intel Xeon).", "melt, quench and vibrations of the glass with PET-MAD, 6 runs (103 atoms): 1,138 to 2,050 s each on 4 vCPUs (AMD EPYC, Intel Xeon).", "r²SCAN relaxation of the glass in the DFT code, 6 runs (103 atoms): 181 to 484 s each on 16 vCPUs (AMD EPYC, Intel Xeon).", "levels of the glass in the DFT code, once with HSE06 and twice with dielectric-dependent PBE0, 6 runs (103 atoms): 314 to 489 s each on 16 vCPUs (Intel Xeon).", "melt and quench of the insulator on the channel with PET-MAD, 10 runs (285 atoms): 748 to 1,606 s each on 16 vCPUs (AMD EPYC, Intel Xeon).", "r²SCAN relaxation of the stack in the DFT code, 10 runs (375 atoms): 506 to 958 s each on 16 vCPUs (Intel Xeon)."]}